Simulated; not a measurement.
{"formula": "Cu3AuIn", "space_group": "Imma", "property": "optical response and colour of a metal", "method": {"name": "r²SCAN", "program": "dft", "known_error": "In our tests on 21 metals, its reflectance near 633 nm missed the measured one by 4 percentage points in the median, but by 19 to 28 in copper, TiN and AuAl₂, and in an earlier test by 38 in VN."}, "notes": ["The spectrum is that of independent particles, without local fields or spin–orbit coupling. The free electrons' damping isn't calculated, but taken as 0.1 eV. The transitions between bands are smeared by 0.1 eV, and their lifetimes, which would smooth peaks and dips, are left out.", "A reflectance is a flat surface's at normal incidence, and the colour is that of its mirror reflection in daylight. They and ε are means over polarisations. The film is free-standing and has that mean ε, and the sunlight is AM1.5G. The sphere is far smaller than the wavelength, and a value for a range is a mean over photon energy.", "r²SCAN puts the filled d bands of Cu and Au too high, so any transitions from them begin too low, in a true metal by some tenths of an eV.", "The lowest plasmon is taken as the first energy at which ε₁ rises through zero with an ε₂ under 2, or under 5 if that zero is sharp. The strongest peak of energy loss can lie far higher. Over 8 eV ε₁ often grazes zero, so the plasmon can be many eV wide, and another zero could have counted. Its energy hasn't been tested against measurement."], "structure": {"cell": {"a": 4.084, "b": 5.59, "c": 12.84}, "sites": [["Cu", "4a", 0, 0, 0], ["Cu", "8h", 0, 0.0176, 0.1966], ["Au", "4e", 0, 0.25, 0.3921], ["In", "4e", 0, 0.25, 0.6154]], "relaxed_in": "r²SCAN", "starting_structure": "a calculated one from the Alexandria database"}, "values": {"unscreened_plasma_energy_of_free_electrons_eV": 7.17, "least_unscreened_plasma_energy_over_polarisations_eV": 6.62, "polarisation_of_plasmon_and_onset": "along a", "lowest_plasmon_eV": 11.12, "interband_onset_eV": null, "reflectance_percent": {"450 nm": 55, "550 nm": 66, "633 nm": 69, "650 nm": 71}, "permittivity_at_633_nm": {"ε1": -10, "ε2": 11}, "interband_ε2": {"0.5 eV": 86, "0.75 eV": 49, "1 eV": 25, "1.25 eV": 17, "1.5 eV": 9.7, "2 eV": 11, "3 eV": 8.6, "5 eV": 5.2}, "plasmonic_quality_−ε1/ε2_at_633_nm": 0.92, "colour_CIELAB": {"L*": 85, "a*": 0, "b*": 9, "C*": 9}, "sunlight_absorbed_by_an_opaque_piece_percent": 24, "daylight_through_a_10_nm_film_percent": 34, "width_of_hyperbolic_range_eV": 0.0, "absorption_of_a_small_sphere_in_water_um2_per_um3": {"400 to 700 nm": 24, "700 to 1350 nm": 2.6}, "mean_interband_ε2_from_800_to_2500_nm": 34}, "ground_state": {"method": "r²SCAN", "program": "dft", "energy_above_hull_meV_per_atom": 74, "magnetic_order": "none"}, "notes_on_the_results": {"notes": ["The free electrons' plasma energy is 7.17 eV (7.5 along a, 7.4 along b and 6.6 along c). The plasmon is given for light polarised along a, where the crystal conducts best. With the transitions between bands, the lowest plasmon lies at 11.12 eV, where that polarisation's ε₁ rises through zero and ε₂, with the free electrons' part, is 1.8.", "For light polarised along a, the ε₂ of the transitions between bands is already over 1 at 0.3 eV, the lowest energy that is looked at, so no onset is given. A clear window, in which it stays under 1 just above the plasmon, is looked for only where the plasmon lies under 5 eV.", "At 633 nm, by axis, ε is −13 + 11i along a, −4.8 + 15i along b and −13 + 6.5i along c. Depending on the polarisation, it reflects 72% along a, 56% along b and 79% along c, a contrast of 23 points.", "The absorption of a small sphere of it in water has no strong, clear peak between 0.5 and 5 eV, but rises to 95 μm² per μm³ by 5 eV. The sphere's plasmon needs ε₁ near −3.5 and a small ε₂.", "The remaining notes are on the crystal's structure and ground state.", "The crystal's relaxation began in space group C2/m with 10 atoms in the primitive cell, and ended within 0.03 Å of the higher symmetry of space group Imma."]}, "run_times": {"this_property": ["r²SCAN single point with independent-particle optics (10 atoms, 480 k-points, 240-point k-mesh for the optics, 137 bands, k·p interpolation between the k-points): 2.5 min on 4 vCPUs (Intel Xeon)."]}}